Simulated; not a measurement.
{"formula": "Zn2Sn2As3P", "space_group": "C2", "property": "Seebeck coefficient against doping and temperature", "of": {"carriers": "holes"}, "method": {"name": "Boltzmann equation at a constant relaxation time, on HSE06's bands with spin–orbit coupling, as our own script fitted them to its levels and r²SCAN's", "program": "The DFT code and BoltzTraP2 26.3.1", "known_error": "In our tests on 16 doped crystals with gaps under 1 eV in r²SCAN, it missed 66 measured coefficients by 20 μV/K in the median, and nine in ten by under 70."}, "notes": ["BoltzTraP2 interpolated the bands from 449 k-points that symmetry leaves distinct, and misses further points near the edges by about 2 meV.", "Each mass is that of one parabolic band with as many holes and the same conductivity or Seebeck coefficient.", "The values without an axis are for grains of all orientations side by side. In so low a symmetry the axes are the conductivity's principal ones, which are found anew at each doping and temperature.", "While one sign of carrier conducts, the coefficient depends on how the relaxation time changes with energy, and not on its length. The second set of values has scattering in proportion to the density of states, which in doped crystals missed measurements by more, nearly always falling short, and sometimes had the wrong sign.", "Doping only moves the Fermi level in the static crystal's bands, which is crude at 10²¹ per cm³. Phonon drag and polarons are left out, and whether the crystal can be so doped or so heated isn't calculated."], "caution": "Some of these results are doubtful; see the notes after them.", "structure": {"cell": {"a": 12.968, "b": 5.792, "c": 5.775, "beta": 116.44}, "sites": [["Zn", "4c", 0.1206, 0, 0.8604], ["Sn", "4c", 0.1244, 0.4877, 0.3776], ["As", "2a", 0, 0.7662, 0], ["As", "4c", 0.2499, 0.7416, 0.7769], ["P", "2b", 0, 0.2252, 0.5]], "relaxed_in": "r²SCAN+rVV10", "starting_structure": "a calculated one from the Open Quantum Materials Database"}, "values": {"net_doping_per_cm3": [1e+18, 1e+19, 1e+20, 1e+21], "seebeck_coefficient_microvolt_per_K": {"300 K": [408, 229, 102, 38], "600 K": [544, 350, 181, 73], "900 K": [614, 425, 242, 103]}, "seebeck_coefficient_with_scattering_by_density_of_states_microvolt_per_K": {"300 K": [300, 133, 48, 18], "600 K": [435, 246, 102, 36], "900 K": [352, 319, 151, 53]}, "seebeck_coefficient_by_axis_microvolt_per_K": {"best conducting": {"300 K": [389, 213, 96, 35], "600 K": [530, 337, 173, 69], "900 K": [602, 413, 231, 98]}, "second": {"300 K": [417, 236, 102, 39], "600 K": [548, 354, 183, 73], "900 K": [616, 427, 243, 103]}, "third": {"300 K": [444, 256, 109, 41], "600 K": [566, 371, 194, 77], "900 K": [630, 443, 256, 109]}}, "conductivity_over_relaxation_time_1e18_per_ohm_m_s": {"300 K": [0.077, 0.72, 6.3, 57], "600 K": [0.066, 0.65, 6.2, 56], "900 K": [0.062, 0.62, 6.0, 56]}, "conductivity_over_relaxation_time_by_axis_1e18_per_ohm_m_s": {"best conducting": {"300 K": [0.12, 1.0, 8.1, 63], "600 K": [0.088, 0.86, 7.7, 63], "900 K": [0.078, 0.77, 7.3, 62]}, "second": {"300 K": [0.072, 0.7, 6.4, 58], "600 K": [0.066, 0.65, 6.3, 58], "900 K": [0.063, 0.62, 6.1, 57]}, "third": {"300 K": [0.041, 0.43, 4.5, 49], "600 K": [0.045, 0.45, 4.6, 49], "900 K": [0.047, 0.46, 4.7, 48]}}, "undoped_seebeck_coefficient_microvolt_per_K": {"600 K": -541, "900 K": -347}, "undoped_seebeck_coefficient_with_scattering_by_density_of_states_microvolt_per_K": {"600 K": -790, "900 K": -521}, "undoped_seebeck_coefficient_by_axis_microvolt_per_K": {"best conducting": {"600 K": -478, "900 K": -311}, "second": {"600 K": -549, "900 K": -351}, "third": {"600 K": -613, "900 K": -387}}, "undoped_conductivity_over_relaxation_time_1e18_per_ohm_m_s": {"600 K": 0.00027, "900 K": 0.011}, "undoped_conductivity_over_relaxation_time_by_axis_1e18_per_ohm_m_s": {"best conducting": {"600 K": 0.0003, "900 K": 0.012}, "second": {"600 K": 0.00028, "900 K": 0.012}, "third": {"600 K": 0.00024, "900 K": 0.0099}}, "undoped_carriers_of_each_sign_per_cm3": {"600 K": 670000000000000.0, "900 K": 3.3e+16}, "fermi_level_below_the_valence_band_top_eV": {"300 K": [-0.05, 0.02, 0.13, 0.4], "600 K": [-0.17, -0.05, 0.1, 0.39], "900 K": [-0.33, -0.15, 0.05, 0.37]}, "conductivity_mass_in_electron_masses": {"300 K": [0.37, 0.39, 0.44, 0.5], "600 K": [0.43, 0.43, 0.46, 0.5], "900 K": [0.46, 0.46, 0.47, 0.5]}, "seebeck_mass_in_electron_masses": {"300 K": [0.51, 0.57, 0.79, 1.3], "600 K": [0.74, 0.76, 0.88, 1.3], "900 K": [0.9, 0.91, 0.98, 1.2]}, "highest_power_factor_over_relaxation_time_1e10_W_per_m_K2_s": {"300 K": 8.2, "600 K": 30, "900 K": 59}, "doping_at_that_power_factor_per_cm3": {"300 K": 1e+21, "600 K": 1e+21, "900 K": 1e+21}, "seebeck_coefficient_at_that_power_factor_microvolt_per_K": {"300 K": 38, "600 K": 73, "900 K": 103}, "with_a_coefficient_of_at_least_100_microvolt_per_K": {"highest_power_factor_over_relaxation_time_1e10_W_per_m_K2_s": {"300 K": 6.5, "600 K": 28}, "doping_at_that_power_factor_per_cm3": {"300 K": 1e+20, "600 K": 5e+20}, "seebeck_coefficient_at_that_power_factor_microvolt_per_K": {"300 K": 102, "600 K": 101}}, "gap_of_these_bands_eV": 0.95}, "ground_state": {"method": "r²SCAN+rVV10", "program": "dft", "energy_above_hull_meV_per_atom": 2, "magnetic_order": "none"}, "notes_on_the_results": {"notes": ["The bands are r²SCAN's, corrected by a fit to HSE06's own levels at 52 k-points. Near the edges the fit misses a point that is left out of it by about 2 meV, on average.", "The bands have a gap of 0.95 eV, against a gap of 0.53 eV in r²SCAN with spin–orbit coupling. HSE06 was made self-consistent on a thin k-mesh, which can widen a narrow gap by about 0.05 eV.", "Within 0.3 eV of their top, the valence bands have maxima at Γ (one valley) and at Γ (one valley, 0.05 eV lower).", "The undoped values hang on the gap, and the coefficient above all on the assumption that electrons and holes have the same relaxation time. At 600 and 900 K they hold only for a perfect crystal, since a real one's defects can outnumber so few carriers. At 600 K the coefficient can be tens of μV/K off, since the sums count no state over 18 kT from the Fermi level. At 300 K the gap is too wide for the sums to give them.", "The highest power factor is sought among the dopings of 10¹⁷ to 10²¹ per cm³ that give the coefficient the carriers' own sign, and leave the Fermi level within 0.5 eV of the gap. At 300, 600 and 900 K it is still rising at one of those limits. At 300 and 600 K its coefficient is under 100 μV/K in size, so the carriers' own conduction of heat would leave a poor thermoelectric.", "The remaining notes are on the crystal's structure and ground state.", "At its size, the gap in r²SCAN+rVV10 is typically 20 to 40% too narrow, by our tests, and can be under half the real one."]}, "run_times": {"this_property": ["r²SCAN single point, 2 runs (8 atoms): 11 s (48 k-points) and 22 s (200 k-points) on 4 vCPUs (AMD EPYC).", "r²SCAN single point with band energies (8 atoms, 135 k-points, bands at 172 k-points): 15 s on 16 vCPUs (AMD EPYC).", "r²SCAN single point with band energies (8 atoms, 135 k-points, bands at 5 k-points): 19 s on 4 vCPUs (AMD EPYC).", "r²SCAN+SOC single point with band energies, 10 runs (8 atoms, 96 k-points): from 10 s (bands at 7 k-points) to 42 s (bands at 95 k-points) on 16 vCPUs, summing to 4.2 min.", "Gaussian-process model of a hybrid's correction to the bands, 3 runs: 2 to 3 s each on 4 vCPUs (AMD EPYC), summing to 7 s.", "HSE06+SOC single point with band energies, 2 runs (8 atoms, 16 k-points, light settings): 2.1 min (bands at 20 k-points) and 2.5 min (bands at 25 k-points) on 16 vCPUs.", "BoltzTraP2, band interpolation and Boltzmann transport (8 atoms, 14 bands, 449 irreducible k-points): 37 s on 4 vCPUs (AMD EPYC).", "BoltzTraP2, band interpolation and search for valleys (8 atoms, 14 bands, 449 irreducible k-points): 28 s on 4 vCPUs (AMD EPYC).", "Together these used 2.5 vCPU-hours."]}}